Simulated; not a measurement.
{"material": "amorphous Y₆₄Lu₃₆ oxide", "family": "amorphous high-κ oxides", "design": {"base": "Y", "second": "Lu", "second_percent": 36, "third": null, "third_percent": 0, "fourth": null, "fourth_percent": 0, "nitrogen": 0}, "nominal_atomic_percent": {"Lu": 14.4, "O": 60.0, "Y": 25.6}, "method": "One cell of this glass, which learned potentials quenched from the melt and DFT then relaxed. One cell's values scatter about the glass's. Springs kept the hot anions from pairing. So fast a quench leaves more disorder than a real glass has, and the composition may really crystallise or unmix. VASP then calculated the cells in r²SCAN+rVV10 at one k-point, without spin. A cell counts as relaxed if no force is over 0.15 eV/Å. A learned potential proposes how the ions follow a strain or a field, and directions in which it slides are pinned. That can leave one cell's modulus a fifth too high. The moduli are Voigt's averages, an upper bound. Neighbours are counted within 1.32 times the cation's usual distance to its three nearest anions, and their means are over the cations. The mean bond length averages each kind of bond's median. The formation energy is from the elements' crystals and molecules, whose runs had their own cutoff and k-meshes, with no correction. The electrons' responses are plain r²SCAN's. The spectrum is of independent electrons on a finer mesh, with the empty bands raised by HSE06's shift. Tauc's line is fitted where α is 30,000 to 200,000 per cm, and no gap is given where it ends well below the cells' lowest transitions. The index is at 633 nm, from ε∞ in a finite field, with that spectrum's dispersion.", "check_against_measurements": {"summary": "Against measurements on dense films and bulk glasses of oxides and oxynitrides, this method's mean error, and its root-mean-square error in a change, were: density 1% low and 5% (45 cases); Young's modulus 18% low and 21% (29 cases); index 1% high and 3% (34 cases); dielectric constant κ 3% low and 37% (76 cases); Tauc gap 13% low and 23% (31 cases, and 1 with no value). Over amorphous materials of all sorts, they were 1% high and 2% for 50 bond lengths, and 1% high and 13% for 53 coordination numbers. No formation energy or thermal conductivity was compared.", "properties": {"density": {"bar": "met", "least_change_taken_as_resolved": "12%"}, "Young's modulus": {"bar": "missed, with an error in a change of 21% (23% among films), against a bar of 11% and 64% for predicting no change", "least_change_taken_as_resolved": "26%"}, "refractive index": {"bar": "missed, with an error in a change of 4.1% among films, against a bar of 3.5% and 19% for predicting no change", "least_change_taken_as_resolved": "7%"}, "dielectric constant κ": {"bar": "missed, with an error in a change of 37% (45% among films), against a bar of 15% and 90% for predicting no change", "least_change_taken_as_resolved": "57%"}, "Tauc gap": {"bar": "missed, with an error in a change of 23%, against a bar of 9% and 39% for predicting no change", "least_change_taken_as_resolved": "26%"}, "mean bond length": {"bar": "missed, with an error in a change of 2.7% among films, against a bar of 2% and 22% for predicting no change", "least_change_taken_as_resolved": "4%"}, "mean coordination number": {"bar": "missed, with an error in a change of 13% (15% among films), against a bar of 10% and 69% for predicting no change", "least_change_taken_as_resolved": "17%"}}}, "atoms_in_the_cell": {"Lu": 14, "O": 60, "Y": 26}, "density_g_per_cm3": 6.577, "youngs_modulus_gpa": 117.129, "mean_coordination": 6.0, "mean_bond_length_angstrom": 2.26, "formation_energy_ev_per_atom": -3.78, "bulk_modulus_gpa": 111.501, "shear_modulus_gpa": 44.202, "failures": [], "structure_from_the_learned_potential": {"cubic_cell_side_angstrom": 11.311, "positions_angstrom": {"Lu": [[3.972, 1.717, 7.899], [9.59, 3.871, 8.118], [5.142, 6.528, 0.418], [6.72, 1.166, 1.675], [10.807, 7.094, 2.529], [1.738, 7.579, 10.858], [9.838, 2.189, 4.063], [7.166, 3.166, 5.627], [0.481, 4.615, 0.084], [7.157, 9.368, 1.88], [5.399, 4.022, 2.81], [3.852, 2.857, 11.127], [4.257, 4.487, 6.003], [7.126, 6.463, 6.262]], "O": [[2.967, 8.4, 7.662], [11.231, 5.419, 7.168], [6.884, 5.178, 1.318], [8.796, 7.537, 7.121], [6.447, 2.268, 3.777], [11.268, 0.671, 3.641], [3.448, 6.045, 4.731], [6.688, 7.59, 4.42], [8.989, 4.085, 3.468], [6.485, 7.295, 10.093], [5.065, 0.244, 5.828], [5.872, 8.088, 7.217], [0.58, 8.812, 9.624], [2.701, 3.014, 6.678], [0.575, 3.399, 3.754], [3.182, 8.86, 4.823], [5.962, 11.02, 0.261], [3.206, 11.084, 8.509], [8.817, 1.428, 2.383], [8.185, 2.22, 8.27], [5.78, 5.419, 7.524], [0.139, 11.22, 0.578], [8.456, 1.431, 5.466], [4.696, 4.889, 10.24], [8.609, 10.369, 0.648], [1.073, 5.982, 9.749], [4.907, 2.313, 1.638], [4.19, 5.72, 2.196], [11.205, 0.17, 8.794], [9.996, 5.378, 0.915], [8.4, 4.884, 9.528], [6.212, 4.932, 4.668], [2.178, 3.641, 1.101], [5.966, 10.919, 3.044], [9.297, 8.04, 9.838], [2.498, 0.633, 3.499], [11.014, 2.639, 0.678], [2.746, 0.899, 0.118], [7.506, 2.305, 0.007], [0.773, 6.237, 4.164], [5.763, 10.338, 8.863], [8.488, 9.896, 3.631], [8.613, 7.614, 1.74], [8.526, 4.659, 6.356], [2.564, 2.676, 9.345], [5.239, 2.009, 9.593], [3.696, 3.347, 4.061], [3.045, 5.713, 7.38], [8.433, 10.191, 6.466], [9.5, 6.741, 4.311], [8.621, 10.752, 9.058], [1.318, 11.272, 6.097], [1.211, 6.497, 1.303], [5.482, 8.118, 1.769], [0.2, 8.522, 6.557], [3.74, 8.058, 10.609], [11.165, 9.048, 3.311], [5.535, 2.917, 6.96], [10.768, 2.627, 6.255], [11.246, 3.444, 9.446]], "Y": [[4.194, 10.476, 10.515], [0.834, 1.511, 10.193], [8.996, 3.359, 1.158], [7.076, 0.719, 9.859], [7.185, 11.097, 4.899], [4.531, 6.876, 8.618], [7.787, 6.095, 3.146], [9.572, 8.706, 5.279], [8.351, 6.494, 11.059], [2.065, 7.162, 5.966], [6.395, 3.927, 9.044], [7.521, 8.852, 8.558], [1.39, 2.01, 5.29], [9.462, 0.655, 7.357], [2.249, 4.962, 3.051], [4.647, 7.562, 3.684], [1.363, 10.03, 7.892], [1.346, 1.615, 1.872], [10.162, 10.077, 10.405], [10.522, 4.947, 5.109], [1.606, 4.319, 8.221], [4.513, 1.17, 3.868], [4.53, 9.804, 7.024], [10.695, 7.26, 8.3], [1.492, 10.187, 4.275], [10.014, 10.802, 2.261]]}}, "structure_relaxed_by_dft": {"cubic_cell_side_angstrom": 11.304, "positions_angstrom": {"Lu": [[4.003, 1.673, 7.859], [9.625, 3.867, 8.106], [5.14, 6.503, 0.411], [6.711, 1.162, 1.686], [10.792, 7.082, 2.515], [1.743, 7.59, 10.841], [9.843, 2.188, 4.044], [7.199, 3.167, 5.623], [0.481, 4.619, 0.082], [7.131, 9.372, 1.874], [5.401, 4.019, 2.801], [3.858, 2.862, 11.099], [4.264, 4.483, 5.992], [7.126, 6.456, 6.261]], "O": [[2.941, 8.38, 7.674], [11.273, 5.432, 7.148], [6.889, 5.191, 1.305], [8.8, 7.539, 7.115], [6.444, 2.234, 3.788], [11.264, 0.658, 3.619], [3.446, 6.057, 4.727], [6.694, 7.627, 4.416], [8.967, 4.093, 3.475], [6.489, 7.275, 10.08], [5.004, 0.258, 5.872], [5.854, 8.065, 7.213], [0.559, 8.811, 9.606], [2.715, 3.005, 6.662], [0.575, 3.402, 3.757], [3.162, 8.87, 4.843], [5.948, 10.981, 0.286], [3.192, 11.051, 8.513], [8.812, 1.44, 2.359], [8.196, 2.232, 8.263], [5.803, 5.397, 7.544], [0.145, 11.199, 0.573], [8.472, 1.41, 5.468], [4.688, 4.86, 10.234], [8.575, 10.418, 0.614], [1.102, 5.98, 9.723], [4.891, 2.302, 1.634], [4.187, 5.714, 2.199], [11.189, 0.169, 8.795], [9.991, 5.399, 0.952], [8.438, 4.878, 9.551], [6.228, 4.944, 4.655], [2.182, 3.645, 1.089], [5.92, 10.886, 3.072], [9.288, 8.046, 9.829], [2.481, 0.647, 3.524], [11.003, 2.64, 0.685], [2.742, 0.885, 0.118], [7.484, 2.323, 11.301], [0.773, 6.242, 4.16], [5.754, 10.327, 8.869], [8.467, 9.924, 3.628], [8.628, 7.644, 1.734], [8.549, 4.684, 6.367], [2.575, 2.644, 9.32], [5.255, 1.984, 9.577], [3.686, 3.352, 4.048], [3.059, 5.702, 7.369], [8.388, 10.171, 6.468], [9.484, 6.737, 4.312], [8.613, 10.746, 9.028], [1.275, 11.27, 6.097], [1.224, 6.503, 1.303], [5.469, 8.1, 1.77], [0.186, 8.524, 6.544], [3.763, 8.046, 10.595], [11.133, 9.053, 3.307], [5.565, 2.906, 6.942], [10.76, 2.643, 6.278], [11.266, 3.453, 9.455]], "Y": [[4.182, 10.46, 10.522], [0.844, 1.502, 10.182], [8.976, 3.378, 1.15], [7.073, 0.685, 9.877], [7.156, 11.093, 4.915], [4.529, 6.852, 8.616], [7.779, 6.115, 3.137], [9.54, 8.711, 5.26], [8.349, 6.507, 11.052], [2.043, 7.147, 5.97], [6.432, 3.894, 9.049], [7.515, 8.846, 8.539], [1.391, 2.009, 5.289], [9.467, 0.65, 7.346], [2.247, 4.96, 3.05], [4.635, 7.581, 3.696], [1.35, 10.025, 7.885], [1.356, 1.611, 1.867], [10.143, 10.082, 10.389], [10.52, 4.95, 5.102], [1.635, 4.305, 8.216], [4.495, 1.16, 3.892], [4.505, 9.771, 7.028], [10.684, 7.255, 8.285], [1.466, 10.183, 4.274], [9.995, 10.797, 2.246]]}}, "run_times": ["melt and quench on the learned potential PET-MAD-S 1.6 (with VASP's single points, to correct its pressure), 6 runs (100 atoms): 8,346 to 21,995 s each on 4 vCPUs (AMD EPYC).", "r²SCAN+rVV10 relaxation in VASP, 6 runs (100 atoms): 1,856 to 4,760 s each on 16 vCPUs (AMD EPYC).", "r²SCAN response to a field in VASP, 4 runs (100 atoms): 1,963 to 5,810 s each on 16 vCPUs (AMD EPYC, Intel Xeon).", "r²SCAN+rVV10 force constants in VASP, 4 runs (100 atoms): 876 to 1,815 s each on 16 vCPUs (AMD EPYC).", "r²SCAN+rVV10 elastic constants in VASP, 6 runs (100 atoms): 1,490 to 3,581 s each on 16 vCPUs (AMD EPYC, Intel Xeon).", "HSE06 levels in VASP, 4 runs (100 atoms): 759 to 1,000 s each on 16 vCPUs (AMD EPYC).", "r²SCAN optical spectrum in VASP, 4 runs (100 atoms): 1,526 to 1,884 s each on 16 vCPUs (AMD EPYC, Intel Xeon)."]}